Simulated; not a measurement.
{"formula": "BaAl4O7", "space_group": "Pmn2_1", "property": "point defect", "of": {"defect": "Tm on Ba's site"}, "method": {"name": "HSE06 supercell at one k-point, with the atoms held where r²SCAN left them after a search in PBEsol, and corrected for its size, with the 4f electrons of Tm held in the core, as many as Tm³⁺ has", "program": "VASP 6.6.1, with our DFT code for the band gap and the permittivities, and pydefect 0.10.1 for the correction", "known_error": "This sort of defect wasn't checked systematically, but donors' levels deeper than 0.1 eV were 0.3 eV from measured ones on average, and anion vacancies' 0.5 eV; any level at which the 4f shell of Tm gains or loses an electron is missing, and so is any charge that needs one."}, "notes": ["Charges from +1 to −1 were calculated, in a supercell of 96 atoms whose images lie 10.3 Å apart. There, at one mean-value k-point, away from Γ, VASP relaxed eleven defect structures with PBEsol, and then, with r²SCAN, the best at each charge that the defect held. A relaxation stops, often at its first step in the second functional, once it is predicted to gain under 4 meV more in the first or 8 meV in the second, and that gain is counted. One that runs out of steps may have up to 50 meV left. The size correction (after Kumagai and Oba) uses a static permittivity of 9.0 to 12.8 by axis.", "The 4f electrons of Tm are held in the core, so any band edge, level or trapping that they would bring is left out.", "Only the nearest neighbours are listed, so longer bonds may be left out.", "The remaining notes are on the crystal's structure and ground state.", "The gap in r²SCAN is typically 20 to 30% too narrow, by our tests."], "caution": "Some of these results are doubtful; see the notes after them.", "values": {"host_band_gap_eV": 6.06, "stable_charges": null, "transition_levels": [{"charges": "+1/0", "above_valence_band_eV": null, "below_conduction_band_eV": null}, {"charges": "0/-1", "above_valence_band_eV": null, "below_conduction_band_eV": null}]}, "structure": {"cell": {"a": 12.823, "b": 5.151, "c": 4.902}, "sites": [["Ba", "2a", 0, 0.1774, 0], ["Al", "4b", 0.1188, 0.6794, 0.4802], ["Al", "4b", 0.2495, 0.1781, 0.4708], ["O", "2a", 0, 0.7966, 0.3668], ["O", "4b", 0.1324, 0.735, 0.8288], ["O", "4b", 0.1365, 0.3515, 0.4076], ["O", "4b", 0.2232, 0.8641, 0.3259]], "relaxed_in": "r²SCAN", "starting_structure": "a calculated one from the Alexandria database"}, "ground_state": {"method": "r²SCAN", "program": "our DFT code", "energy_above_hull_meV_per_atom": 38, "magnetic_order": "none"}, "notes_on_the_results": {"notes": ["VASP then ran HSE06 on four of the defect's structures and on the perfect cell, with the atoms held. Those are the states that were stable in r²SCAN or might become so, and the hybrid hasn't tested any other charge. The valence-band top is the perfect cell's highest level, moved by r²SCAN's step from its k-point to the true top, and the gap of 6.1 eV is HSE06's by our DFT code.", "As the Fermi level rises through the gap, the defect's charge seems to go from +1 to 0, then −1. (+1/0) isn't settled: at a charge of 0, the study in r²SCAN, with self-interaction taken out, traps its electron, and the hybrid binds it less than that study does, and by under 0.6 eV if at all, on a structure from that study. Whatever that state's energy, the charges +1 and −1 cross 5.77 eV above the valence-band top and 0.29 eV below the conduction-band bottom, so the donor level is at least that deep. (0/−1) isn't settled: at a charge of 0, the study in r²SCAN, with self-interaction taken out, traps its electron, and the hybrid binds it less than that study does, and by under 0.6 eV if at all, on a structure from that study. The charge of −1 may not be stable at all, since the state at a charge of 0 may lie lower.", "Counting from the valence-band top, the study from r²SCAN's energies, in the same gap, has (+1/0) at 5.16 eV. That study's energy at a charge of 0 isn't plain r²SCAN's, whose self-interaction tends to spread a carrier. The trapped electron's energy is taken from its orbital, as calculated in the same structure without that carrier.", "At a charge of +1, it has 5 O at 2.09 to 2.41 Å, where Ba had 5 O at 2.66 to 2.96 Å, and lies 0.7 Å off the site. At a charge of −1, it has 4 O at 2.19 to 2.55 Å, where Ba had 5 O at 2.66 to 2.96 Å (of which 2 O are now 3.93 Å away), and lies 1.3 Å off the site.", "With self-interaction taken out, the study in r²SCAN traps an electron 0.90 eV from the conduction-band bottom, at a charge of 0. Methods can differ by half an eV or more on such a carrier, even on one structure.", "These further numbers aren't settled. A state at a charge of 0 isn't counted, since a carrier is bound less than in r²SCAN with its self-interaction taken out. If it is counted, then by HSE06's own states, at +1, 0 and −1, (+1/0) lies 0.37 eV below the conduction-band bottom, and (0/−1) lies 0.21 eV below the conduction-band bottom.", "No starting structure put a second electron into the first one's distortion, so a state with two may lie lower than any here, which would deepen its level or add one.", "HSE06 often makes so wide a gap too narrow, by a few tenths of an eV or, in the widest, by over 2 eV, so levels may lie further from one edge or both than is given, and one just inside the true gap may be missed.", "The remaining notes are on the crystal's structure and ground state.", "Another structure of this formula, one built by analogy with a form of SrAl₄O₇, in space group C2/c, lies 21 meV per atom below the crystal."]}, "run_times": {"this_property": ["Our DFT code, r²SCAN single point (24 atoms, 32 k-points): 23 s on 4 vCPUs (AMD EPYC).", "Our DFT code, HSE06 single point (24 atoms, 18 k-points): 61 s on 16 vCPUs (AMD EPYC).", "Our DFT code, r²SCAN single point with band energies (24 atoms, 64 k-points, bands at 4 k-points): 34 s on 4 vCPUs (AMD EPYC).", "Our DFT code, r²SCAN DFPT Γ-point phonons, permittivity and Born charges with their ground state (24 atoms, 32 k-points, further k-points of its own for the field's response): 64 s on 16 vCPUs (AMD EPYC).", "pydefect, finite-size charge corrections, 20 runs: 2 to 7 s each on 4 vCPUs, summing to 63 s.", "Its runs, timed or not, include those on the perfect crystal, and the semilocal search for the defect's structures."]}}